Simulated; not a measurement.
{"material": "amorphous Hf₃₁Si₂₅Al₂₂Y₂₂ oxide", "nominal_atomic_percent": {"Al": 7.91, "Hf": 11.15, "O": 64.03, "Si": 8.99, "Y": 7.91}, "how_its_cells_were_made": "The learned potential PET-MAD-S 1.6 cooled 6 melts of about 100 atoms (starting temperature 4300 to 4500 K) at 94 to 99 K/ps, with its pressure corrected to DFT's, to 45% of their starting temperature, and then to 300 K in a few ps. VASP, in r²SCAN+rVV10 without spin, then relaxed each glass's atoms and volume at 0 K. Springs kept the hot anions from pairing. So fast a quench leaves more disorder than a real glass has, and the composition may really crystallise or unmix.", "cell": "Number 5 of 6. One cell's values scatter about the glass's.", "atoms_in_the_cell": {"Al": 8, "Hf": 12, "O": 66, "Si": 9, "Y": 8}, "structure": {"method": "A learned potential's quench, last relaxed in r²SCAN+rVV10 by our DFT code.", "cubic_cell_side_angstrom": 10.894, "positions_angstrom": {"Al": [[9.12, 6.94, 0.09], [9.56, 8.28, 7.86], [0.35, 10.83, 9.05], [5.82, 1.25, 3.78], [2.7, 4.9, 5.54], [7.97, 4.6, 2.43], [10.36, 1.33, 2.21], [9.42, 1.75, 9.82]], "Hf": [[1.04, 7.61, 1.95], [2.72, 3.0, 2.65], [6.15, 8.45, 9.06], [8.34, 10.28, 0.31], [7.41, 2.25, 6.85], [6.48, 5.41, 10.86], [3.65, 10.13, 7.8], [2.82, 4.87, 10.64], [3.91, 6.2, 2.56], [10.7, 4.21, 0.72], [5.15, 4.59, 7.83], [9.52, 9.86, 3.59]], "O": [[7.74, 1.39, 10.69], [0.02, 8.4, 3.5], [7.65, 9.16, 3.66], [5.18, 10.54, 3.8], [1.68, 4.11, 1.27], [2.52, 8.42, 7.6], [5.52, 9.66, 7.47], [7.03, 4.94, 8.72], [5.6, 2.59, 8.32], [7.15, 3.72, 1.01], [9.93, 7.61, 9.49], [5.39, 6.53, 1.2], [1.53, 8.86, 0.49], [6.55, 1.43, 2.21], [0.84, 4.74, 6.51], [9.39, 5.28, 7.63], [2.03, 4.06, 4.18], [8.66, 2.97, 8.77], [0.01, 1.58, 8.56], [2.59, 1.04, 4.04], [4.81, 2.73, 3.96], [9.9, 1.01, 4.06], [10.67, 7.28, 6.77], [10.21, 2.26, 0.46], [8.97, 0.2, 1.93], [1.14, 10.44, 5.6], [0.77, 2.4, 2.72], [4.88, 6.72, 7.72], [10.73, 9.6, 7.95], [2.91, 1.07, 1.56], [2.7, 6.54, 6.14], [0.59, 10.76, 2.31], [8.9, 8.52, 1.04], [7.82, 8.5, 7.76], [6.77, 4.58, 3.64], [1.05, 2.08, 5.98], [0.92, 4.37, 9.83], [6.1, 3.95, 6.08], [8.08, 0.52, 7.41], [6.73, 1.18, 5.28], [2.66, 6.54, 0.92], [6.48, 9.53, 10.84], [4.2, 8.74, 9.55], [3.2, 2.93, 9.52], [9.31, 9.69, 5.57], [4.34, 5.23, 4.48], [9.09, 2.71, 6.05], [4.87, 8.01, 3.21], [2.92, 9.66, 2.73], [1.98, 10.35, 9.33], [9.56, 3.95, 2.49], [2.54, 6.24, 8.91], [7.28, 7.11, 10.18], [3.51, 9.16, 5.31], [2.24, 7.0, 3.46], [3.19, 0.87, 6.73], [4.77, 4.96, 9.88], [9.05, 5.07, 10.33], [9.81, 10.85, 10.06], [3.41, 4.12, 6.97], [3.99, 4.33, 1.72], [9.85, 5.45, 4.94], [10.69, 6.37, 0.97], [7.96, 6.12, 1.54], [4.3, 0.49, 9.35], [5.26, 2.23, 0.07]], "Si": [[6.69, 2.15, 0.8], [3.26, 6.94, 7.61], [4.15, 9.32, 3.86], [2.05, 0.87, 5.59], [10.38, 5.69, 6.41], [8.62, 4.59, 8.83], [4.59, 2.06, 9.5], [5.53, 4.11, 4.53], [2.1, 0.21, 2.68]], "Y": [[1.51, 3.21, 8.01], [1.19, 8.0, 9.44], [7.16, 9.87, 5.94], [10.64, 3.41, 4.49], [6.84, 8.02, 1.99], [1.41, 8.24, 5.32], [10.09, 0.66, 6.34], [3.39, 10.11, 0.14]]}}, "density": {"method": "The volume that VASP's r²SCAN+rVV10 gave after the learned potential's quench.", "known_error": "It was 4% from the measured density (root mean square) in 45 oxide glasses and dense films.", "g_per_cm3": 5.62}, "thermal_conductivity": {"method": "Calculated by the harmonic theory of Allen and Feldman, in r²SCAN+rVV10 without spin, by our plane-wave PAW DFT code. That relaxed the cell's atoms again at its volume, to 0.003 eV/Å, and found its force constants by perturbation theory, at 500 eV and Γ. They were interpolated to 4×4×4 wavevectors, with the long-ranged forces of the Born charges. A mode's diffusivity sums its couplings to the others by the heat flux, and we gave that sum's delta function a Gaussian's standard deviation of 1.2 meV, which is four spacings of the lower half of the modes. The modes have Bose–Einstein statistics, and the structure is frozen at every temperature. Anharmonicity, the long free paths of sound waves, any electrons' heat and a film's interfaces are left out.", "known_error": "It usually reads low, and it failed its check on films. For about 55 bulk oxide glasses at room temperature, it gave a median 0.8 of the measured value, and 0.65 to 1.1 for eight in ten. About a quarter of those were measured as diffusivities, which we multiplied by our own heat capacities. For 19 oxide and nitride films the median was 0.8 too, but that range was 0.5 to 1.6, and it predicted the changes between one laboratory's films no better than assuming none. In–Zn and In–Ga–Zn oxides read 0.45 to 0.75, and no oxide of Hf or Zr could be checked. Other temperatures are nearly unchecked, and the cold values can be much lower still, as Si₃N₄'s was at 100 K.", "at_300_k_w_per_m_k": 0.779, "along_x_y_and_z_at_300_k_w_per_m_k": [0.795, 0.739, 0.802], "by_temperature_w_per_m_k": {"100 K": 0.375, "150 K": 0.527, "200 K": 0.639, "250 K": 0.72, "300 K": 0.779, "400 K": 0.854, "500 K": 0.897, "600 K": 0.923}}, "dielectric_response": {"method": "Perturbation theory in r²SCAN+rVV10 by our DFT code, on a shifted 2×2×2 mesh, with the ions' part from the harmonic modes at Γ. One soft mode can dominate that part in a cell.", "known_error": "These weren't themselves checked against measurements. In 356 oxide cells both constants were a median 2% above those of a method in VASP, whose static constant erred by about 25% against measured oxides. That one was 1.6 to 1.8 times too high for five of nine films with much La or Zr, and only 0.4 to 0.6 of the four highest measured constants, those of Nb₂O₅, SrTa₂O₆, LaLuO₃ and a bismuth borate.", "electronic_dielectric_constant": 3.41, "static_dielectric_constant": 12.8, "mean_born_charges_e": {"Al": 2.97, "Hf": 4.66, "O": -2.11, "Si": 3.34, "Y": 3.71}}, "run_times": ["r²SCAN+rVV10 relaxation, perturbation theory with a field and Allen–Feldman sums in our DFT code (103 atoms): 617 s on 16 vCPUs (AMD EPYC)."]}